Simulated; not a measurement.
{"step": "CH3NCCH* → CH3N* + CHC*", "face": "ScSi(010)", "about": "Part of a network of reactions for the thermal atomic layer deposition of ScSi on itself. The slab was cut from the crystal at rev-vdW-DF2's lattice (a = 3.975, b = 9.870, c = 3.658 Å), and is 7.6 Å thick, with its lowest 50% of atoms held and Sc and Si outermost. In rev-vdW-DF2 it had the lowest surface energy of 26 endings of 9 low-index faces that aren't polar, each in its smallest cell, at chemical potentials midway between those of the film's equilibria with its two neighbouring solids. In rev-vdW-DF2's tests of this slab with Cl, CO and an adatom, a finer k-mesh than the energies' moved an energy of adsorption by up to 0.01 eV (0.6%), a wider cell (where the site was the same) by 0.007 eV (0.3%), and more held layers by 0.02 eV (1.1%), where the percentages are of those energies' mean size. Its low work function can bring the program's warning of density in the vacuum, but 7.5 Å more vacuum moved the energies of HN(CH₃)₂, CH₃ and Br by at most 0.001 eV (0.1% of their binding).", "method": "Plane-wave PAW DFT in our DFT code. rev-vdW-DF2 made the structures and vibrations, from starts that learned potentials proposed, and r²SCAN+rVV10, optB88-vdW and RPBE are single points on those structures. optB88-vdW is close kin to rev-vdW-DF2, so their agreement shows little, and RPBE has no dispersion, so it binds large fragments too weakly. A star marks what is adsorbed. Each fragment is alone in its cell on a clean face, where a film that grows is crowded and rough. Energies are electronic, with no zero-point energy unless they say so. The slab is Sc32Si32, with its lowest 32 atoms held, in a cell of 1.16 nm² by 25 Å, with a dipole correction. Its k-mesh is 2×2 shifted for structures and 3×3 for energies, which are extrapolated from a Gaussian smearing of 0.2 eV. Each energy had a search for lower electronic states. rev-vdW-DF2's also tested for a magnet, and the other methods have spin only where it found one. Wavenumbers are with the slab held still, so by the reduced mass the stretch of a bond to one of its atoms is too low, by up to about half where that atom is much the lighter. Reactants and products are each at their lowest found, and apart, from runs that aren't among those timed here. Atoms count as bonded within 1.22 times the sum of their covalent radii plus 0.1 Å, and hollows of different stacking aren't told apart.", "search": "The learned potential PET-MAD began 18 scans and 40 guesses with the bonds half made, and refined the lowest, which it also tried at 24 other places. Another learned potential climbed from 32 copies of the lowest tops. DFT tried 3 of the lowest paths, and a lower one may exist. Moves between sites and conformers are taken to be faster than the step. One calculator jumped between all these structures, which is the likely cause of any warning on its trajectory's energy.", "known_errors": ["Against 15 barriers of small molecules on Ru, Rh, Ir and NiAl, derived from measurements (three are those of functionals that match molecular beams, one of them RPBE), the mean absolute error was 0.41 eV (46% of the mean size) in rev-vdW-DF2, 0.50 (55%) in r²SCAN+rVV10, 0.35 (39%) in optB88-vdW and 0.16 (18%) in RPBE. On average rev-vdW-DF2 put the 7 from the gas 0.56 eV (77%) too low, the 5 splittings on the surface 0.29 eV (31%) too low and the 3 recombinations 0.28 eV (22%) too high. In rev-vdW-DF2, 29 differences between them of over 0.2 eV (0.87 on average) were 58% off, and 86% had the right sign. So rev-vdW-DF2 missed our pass mark (0.2 eV and 25%, with differences under 50% off and 85% right in sign). RPBE met it. Trends between faces are barely tested. No measured case had a halogen, a precursor or a large ligand, or was on Mo or a silicide.", "A random 162 steps were searched again on PET-MAD alone, about three times as hard and from another seed. In rev-vdW-DF2 its top was over 0.1 eV lower (about 14% of a typical barrier) in 24, and that much higher in 11. Only 10 of the lower ones were converged saddles that lead to the products, and those were at most 0.5 eV lower.", "As a test of the program alone, VASP made r²SCAN+rVV10 single points on the same structures for 1099 steps of smaller fragments without spin. Its barriers differed from our DFT code's by a mean 0.004 eV (0.6% of their mean size), and by at most 0.03."], "outcome": "The top is a saddle that was converged on DFT's forces, with a negative curvature along its mode. DFT relaxations from its two sides gave the structures before and after it. Those could stop at 0.05 eV/Å, so either may be a shelf and no true minimum.", "top_above_the_reactants_eV": {"rev-vdW-DF2": 1.4, "r²SCAN+rVV10": 1.47, "optB88-vdW": 1.34, "RPBE": 1.49, "range": "0.15 eV, 11% of their mean size (0.13 eV without RPBE)"}, "reaction_energy_eV": {"rev-vdW-DF2": 0.88, "r²SCAN+rVV10": 0.93, "optB88-vdW": 0.81, "RPBE": 0.96, "range": "0.15 eV, 17% of their mean size (0.12 eV without RPBE)", "signs": "agree"}, "rates": {"about": "By transition-state theory, at kT/h over the highest in free energy of the top and the two sides, with no tunnelling, diffusion or count of equivalent paths. Where two fragments meet, a constant is per site, and is to be multiplied by both coverages. The adsorbate's atoms vibrate harmonically on a rigid slab, with imaginary modes and those under 50 cm⁻¹ raised to that, which understates the entropy of what is loosely bound.", "°C": [200, 300, 400], "forward": {"rev-vdW-DF2_zero_point_change_to_the_top_eV": -0.11, "rev-vdW-DF2_prefactor_over_the_top_at_300_°C_per_s": "7.1e+12", "log10_rate_constant_per_s": {"rev-vdW-DF2": [-0.9, 1.6, 3.3], "r²SCAN+rVV10": [-1.7, 0.9, 2.7], "optB88-vdW": [-0.3, 2.1, 3.7], "RPBE": [-1.9, 0.7, 2.6], "range": [1.6, 1.4, 1.1], "range_without_RPBE": [1.4, 1.2, 1.0]}}, "backward": {"rev-vdW-DF2_zero_point_change_to_the_top_eV": 0.0, "rev-vdW-DF2_prefactor_over_the_top_at_300_°C_per_s": "2.5e+12", "log10_rate_constant_per_s": {"rev-vdW-DF2": [6.9, 7.9, 8.5], "r²SCAN+rVV10": [6.6, 7.6, 8.3], "optB88-vdW": [6.8, 7.8, 8.5], "RPBE": [6.7, 7.7, 8.4], "range": [0.3, 0.3, 0.2], "range_without_RPBE": [0.3, 0.3, 0.2]}}}, "in_rev-vdW-DF2": {"apart": {"CH3NCCH*": "C to 2 Sc; C to 4 Sc and 1 Si; N to 2 Sc", "CH3N*": "C to 1 Sc; H to 1 Sc; N to 2 Sc and 1 Si", "CHC*": "C to 3 Sc and 1 Si; C to 2 Sc"}, "along_the_path": {"before": {"eV_against_the_top_on_the_structures_mesh": -1.36, "parting_C3–N4_Å": 1.4, "bonded": "C to 2 Sc; C to 4 Sc and 1 Si; N to 2 Sc"}, "top": {"eV_against_the_top_on_the_structures_mesh": 0.0, "parting_C3–N4_Å": 2.18, "bonded": "C to 2 Sc; C to 3 Sc and 1 Si; N to 2 Sc; C to 1 Sc; H to 1 Sc"}, "after": {"eV_against_the_top_on_the_structures_mesh": -0.06, "parting_C3–N4_Å": 2.62, "bonded": "C to 2 Sc; C to 3 Sc and 1 Si; N to 2 Sc; C to 1 Sc; H to 1 Sc"}}, "at_the_top": {"bonds_to_the_slab_Å": {"C1–Sc(s)": [2.25, 2.54], "C3–Si(s)": [1.84], "C3–Sc(s)": [2.39, 2.56, 2.59], "N4–Sc(s)": [2.0, 2.18], "C5–Sc(s)": [2.6], "H7–Sc(s)": [2.21]}, "own_bonds_Å": {"C1–H2": 1.1, "C1–C3": 1.36, "N4–C5": 1.42, "C5–H6": 1.11, "C5–H7": 1.15, "C5–H8": 1.11}, "bader_charge_e": -2.63, "bader_charges_e": {"C1": -0.57, "H2": 0.02, "C3": -1.16, "N4": -1.21, "C5": 0.35, "H6": 0.03, "H7": -0.11, "H8": 0.01}, "work_function_eV": {"clean": 2.93, "with_it": 3.18}, "d_band_centre_of_the_bonded_atoms_when_clean_eV": 1.38, "largest_move_of_a_slab_atom_Å": 0.49, "wavenumbers_cm-1": "217i 134 185 207 225 248 325 344 377 405 534 557 846 1041 1080 1142 1339 1354 1391 1493 2413 2834 2902 2986", "structure_Å": "C1 0.00 0.00 1.74; H2 -0.40 -0.15 2.75; C3 0.56 -0.95 0.95; N4 2.24 -2.18 1.62; C5 2.81 -1.43 2.68; H6 2.08 -0.77 3.19; H7 3.62 -0.68 2.33; H8 3.32 -2.05 3.43; Sc(s) -1.66 -0.97 0.09; Sc(s) 0.64 1.49 0.19; Si(s) 0.94 -0.98 -0.86; Sc(s) 1.27 -3.37 0.33; Sc(s) 3.50 -1.15 0.18"}}, "run_times": ["a search for a fragment's poses with the learned potential PET-MAD (72 atoms): 437 s on 16 vCPUs (AMD EPYC).", "a search for a step's saddles with the learned potential PET-MAD (72 atoms): 521 s on 16 vCPUs (Intel Xeon).", "rev-vdW-DF2 search for a saddle and its ends in our DFT code, with the learned potential PET-MAD choosing the steps (72 atoms): 1,372 s on 16 vCPUs (Intel Xeon).", "rev-vdW-DF2 relaxation of a slab in our DFT code (64 atoms): 66 s on 16 vCPUs (Intel Xeon).", "rev-vdW-DF2 single point on a slab in our DFT code, with a search for lower electronic states, 3 runs (64 to 72 atoms): 26 to 289 s each on 16 vCPUs (AMD EPYC, Intel Xeon).", "r²SCAN+rVV10 single point on a slab in our DFT code, with a search for lower electronic states, 2 runs (64 to 72 atoms): 99 to 156 s each on 16 vCPUs (AMD EPYC).", "optB88-vdW single point on a slab in our DFT code, with a search for lower electronic states, 2 runs (64 to 72 atoms): 34 to 57 s each on 16 vCPUs (AMD EPYC, Intel Xeon).", "RPBE single point on a slab in our DFT code, with a search for lower electronic states, 2 runs (64 to 72 atoms): 48 to 103 s each on 16 vCPUs (Intel Xeon).", "searches for saddles and their ends with a learned potential, and not DFT (72 atoms): 22 s on one shared H100.", "rev-vdW-DF2 force constants of an adsorbate by finite differences in our DFT code, 2 runs (72 atoms): 493 to 561 s each on 16 vCPUs (Intel Xeon)."]}